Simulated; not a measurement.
{"formula": "Na3B3O5(OH)2", "space_group": "Pnma", "property": "band gap", "method": {"name": "HSE06, without phonons or spin–orbit coupling, but for the values that name the coupling", "program": "dft"}, "notes": ["Coordinates of k are in the reciprocal axes of the conventional cell."], "structure": {"cell": {"a": 8.862, "b": 7.11, "c": 9.53}, "sites": [["Na", "4c", 0.0368, 0.25, 0.1696], ["Na", "8d", 0.2285, 0.5022, 0.8031], ["H", "8d", 0.0844, 0.6208, 0.1081], ["B", "4c", 0.1773, 0.25, 0.5196], ["B", "4c", 0.4047, 0.25, 0.0426], ["B", "4c", 0.4857, 0.25, 0.7845], ["O", "4c", 0.061, 0.25, 0.4201], ["O", "4c", 0.1395, 0.25, 0.6597], ["O", "4c", 0.3008, 0.25, 0.1421], ["O", "4c", 0.3211, 0.25, 0.4755], ["O", "4c", 0.3733, 0.25, 0.8994], ["O", "8d", 0.0338, 0.5806, 0.195]], "relaxed_in": "r²SCAN", "starting_structure": "a measured one from the Crystallography Open Database"}, "values": {"band_gap_eV": 6.41, "gap_type": "indirect", "valence_top_at": "zone-boundary point k = (0, 0.5, 0.5)", "conduction_bottom_at": "Γ", "least_direct_gap_eV": 6.46, "least_direct_gap_at": "Γ", "band_gap_with_spin_orbit_eV": 6.41}, "ground_state": {"method": "r²SCAN", "program": "dft", "energy_above_hull_meV_per_atom": 0, "band_gap_eV": 5.21, "magnetic_order": "none"}, "notes_on_the_results": {"notes": ["Spin–orbit coupling doesn't change the gap in r²SCAN on this structure, and so is taken not to change HSE06's."], "on_the_method": {"known_error": "In our tests on 19 crystals other than halides to which it gave over 6 eV, HSE06 missed the measured gap, mostly an edge of absorption, by 0.65 eV on average, and was usually too narrow."}}, "run_times": {"this_property": ["HSE06 single point with band energies (60 atoms, 12 k-points, bands at 6 k-points): 39 s on 16 vCPUs (AMD EPYC).", "r²SCAN+SOC single point with band energies (60 atoms, 16 k-points, with a search for the band edges over many further k-points): 34 s on 16 vCPUs (AMD EPYC).", "Together these used 19 vCPU-minutes.", "Of these, the runs added for a study of the band edges with spin–orbit coupling (methods run: r²SCAN+SOC) used 9.1 vCPU-minutes.", "A calculation may also rest on runs that weren't added for it."]}}